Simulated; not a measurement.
{"formula": "Cs2NaCoF6", "space_group": "C2/m", "property": "Bader charges", "method": {"name": "r²SCAN+U (U = 2.3 eV on Co), with Bader's analysis of the density", "program": "our DFT code", "known_error": "In our tests on over 100 crystals, our DFT code's and VASP's mean charges of an element differed by 0.01 e in the median, and by about 0.3 e at most, in perchlorates, where our DFT code's match a calculation with all the electrons."}, "notes": ["A Bader charge is not an oxidation state: in a salt it's usually smaller, and in an alloy it also counts how the atoms share the space.", "Our own script averages the atoms' charges, and gives any maximum of the density on a bond between two like atoms of a non-metal or metalloid to those atoms.", "The remaining notes are on the crystal's structure and ground state.", "In our tests on five chlorides and bromides, the gap in r²SCAN with a U was up to 1.5 eV too narrow. We have tested no fluoride, whose gap may be several eV too narrow.", "r²SCAN+U can choose the wrong magnetic order, or give one to a crystal that really has none.", "With a U, an order of the d orbitals can distort a crystal far more than it really does."], "caution": "The crystal's structure or ground state is in some doubt; see the notes after the results.", "values": {"mean_charges_e": {"Cs": 0.92, "Na": 0.9, "Co": 1.97, "F": -0.79}, "mean_basin_volumes_Å3": {"Cs": 32.5, "Na": 8.0, "Co": 7.2, "F": 14.9}}, "structure": {"cell": {"a": 10.819, "b": 6.239, "c": 10.679, "beta": 109.71}, "sites": [["Cs", "4i", 0.1302, 0, 0.3828], ["Cs", "4i", 0.2811, 0, 0.848], ["Na", "4i", 0.4056, 0, 0.2111], ["Co", "2a", 0, 0, 0], ["Co", "2d", 0, 0.5, 0.5], ["F", "4i", 0.1864, 0, 0.1093], ["F", "4i", 0.3947, 0, 0.6166], ["F", "8j", 0.0361, 0.2223, 0.8929], ["F", "8j", 0.1066, 0.2843, 0.6132]], "relaxed_in": "r²SCAN+U (U = 2.3 eV on Co)", "starting_structure": "a calculated one from the Materials Project"}, "ground_state": {"method": "r²SCAN+U", "program": "our DFT code", "energy_above_hull_meV_per_atom": 0, "magnetic_order": "ferromagnetic", "kind_of_order_is_decided_in_this_method": false}, "notes_on_the_results": {"notes": ["The remaining notes are on the crystal's structure and ground state.", "The crystal's structure is within 0.1 Å of space group R-3m.", "The crystal's relaxation began in space group R-3m with 20 atoms in the primitive cell, and didn't keep that symmetry.", "The magnetic order is undecided, since the lowest states are too close to rank with confidence."]}, "run_times": {"this_property": ["Our DFT code, r²SCAN+U single point with Bader charges (20 atoms, 108 k-points, spin-polarised): 37 s on 16 vCPUs (AMD EPYC)."]}}